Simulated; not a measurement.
{"formula": "SmSF", "space_group": "P4/nmm", "property": "infrared spectrum", "method": {"name": "r²SCAN, from the harmonic vibrations at Γ and the Born charges", "program": "our DFT code", "known_error": "In our tests of r²SCAN on 200 measured infrared and Raman lines of 41 crystals, half of the frequencies were within 1.6% and nine in ten within 7%, soft ones worst, but no intensity was compared with a measurement; none of those tests used our PAW files with 4f in the core."}, "notes": ["By symmetry, the optical modes are 2A1g + B1g + 3Eg, seen in Raman spectra alone; and 2A2u + 2Eu, seen in infrared spectra alone.", "Only a few kinds of bond are examined in naming a mode's motion, so it may also stretch others.", "The lines are at their harmonic, transverse frequencies. Stability away from Γ wasn't calculated. Intensities are areas, averaged over directions and for a mole of the formula as it's written. A relative one has the largest as 100, and is null where symmetry forbids the line. Brackets give the direction of the field that is absorbed. Only the main shares of the kinetic energy are given.", "The remaining notes are on the crystal's structure and ground state.", "Sm is calculated as trivalent, with its 4f electrons held in the core, so their moment and levels are left out. Its PAW file is pslibrary's, regenerated with an added f projector that was set by agreement with VASP.", "Sm's empty 4f level may really lie below the conduction band, and narrow the gap.", "The gap in r²SCAN is typically 20 to 30% too narrow, by our tests."], "structure": {"origin_choice": 2, "cell": {"a": 3.875, "c": 6.878}, "sites": [["Sm", "2c", 0.25, 0.25, 0.2274], ["S", "2c", 0.25, 0.25, 0.6473], ["F", "2a", 0.75, 0.25, 0]], "relaxed_in": "r²SCAN", "starting_structure": "a measured one from the Crystallography Open Database"}, "values": {"infrared_active_lines": 4, "strongest_line_cm-1": 206, "its_intensity_km_per_mol": 771, "total_intensity_km_per_mol": 1296, "highest_polar_longitudinal_frequency_cm-1": 417, "lines": [{"frequency_cm-1": 92, "symmetry": "Eg", "relative_intensity": null, "raman_active": true, "kinetic_energy": "Sm 95%"}, {"frequency_cm-1": 165, "symmetry": "A1g", "relative_intensity": null, "raman_active": true, "kinetic_energy": "Sm 100%"}, {"frequency_cm-1": 200, "symmetry": "A2u (∥ c)", "relative_intensity": 45, "raman_active": false, "kinetic_energy": "S 53%, Sm 25%, F 22%"}, {"frequency_cm-1": 206, "symmetry": "Eu (⊥ c)", "relative_intensity": 100, "raman_active": false, "kinetic_energy": "F 51%, S 26%, Sm 24%", "motion": "stretches Sm–F"}, {"frequency_cm-1": 216, "symmetry": "Eu (⊥ c)", "relative_intensity": 11, "raman_active": false, "kinetic_energy": "S 58%, F 40%"}, {"frequency_cm-1": 252, "symmetry": "Eg", "relative_intensity": null, "raman_active": true, "kinetic_energy": "S 92%"}, {"frequency_cm-1": 273, "symmetry": "B1g", "relative_intensity": null, "raman_active": true, "kinetic_energy": "F 100%", "motion": "stretches Sm–F"}, {"frequency_cm-1": 277, "symmetry": "A1g", "relative_intensity": null, "raman_active": true, "kinetic_energy": "S 100%"}, {"frequency_cm-1": 314, "symmetry": "Eg", "relative_intensity": null, "raman_active": true, "kinetic_energy": "F 97%", "motion": "stretches Sm–F"}, {"frequency_cm-1": 360, "symmetry": "A2u (∥ c)", "relative_intensity": 11, "raman_active": false, "kinetic_energy": "F 69%, S 31%", "motion": "stretches Sm–F"}]}, "ground_state": {"method": "r²SCAN", "program": "our DFT code", "energy_above_hull_meV_per_atom": 0, "magnetic_order_without_4f_moments": "none"}, "notes_on_the_results": {"notes": ["The Born charges, as means over directions and each element's atoms, are 4.00 for Sm, −2.32 for S and −1.68 for F. A line's dipole needn't follow from the mean Born charges, since their principal values run from −2.72 to −1.51 for S and from −2.30 to −1.37 for F."]}, "run_times": {"this_property": ["Our DFT code, r²SCAN DFPT Γ-point phonons, permittivity and Born charges with their ground state (6 atoms, 150 k-points, 600-point k-mesh for the field's response in a reduced basis, 1,152-point k-mesh for the sum of the electric susceptibility): 2.7 min on 4 vCPUs (AMD EPYC)."]}}